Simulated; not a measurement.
{"material": "amorphous SiO₂/largely crystalline HfO₂ with an oxide layer of 75% Ca and 25% P", "family": "dipole layers between amorphous silica and largely crystalline hafnia", "design": {"dopant": "P", "codopant": "Ca", "share": 75}, "added_cations_1e14_per_cm2": {"Ca": 5.44, "P": 1.81}, "method": "Learned potentials made this structure. NEP89 quenched the two films, and PET-MAD relaxed them, and then, with every mass set to 25 u, melted the middle of the stack at 5000 K, held it at 3200 K for 4.5 ps, cooled it to 1400 K in 9 ps and then to 100 K, and relaxed it. r²SCAN at 500 eV (PAW, Γ point, dipole correction) then relaxed it for up to 12 steps, towards 0.12 eV/Å. Atoms tagged 0 stayed where the potentials put them, and those tagged 2 moved as one body. The undoped stacks' and crystalline oxides' values were calculated beforehand in the DFT code, with the same PAW files. A threshold shift is the vacuum step of a blank, which is the same stack with a layer of HfO₂, less this stack's. In trials with P alone, no chain of bonds joined the silica to the hafnia in 3 of 16 cells. The shift of such a cell is that of two separate faces with the oxide between them, and not of a bonded gate stack.", "check_against_measurements": "This method missed its check: for six elements, differences between mean shifts were 0.32 V off, where 0.25 was allowed and predicting no change gives 0.44. That supports a large change's direction, and not its size. The other quantities are unchecked. No measured shift was compared for Ca. No measured shift was compared for P.", "limits": "There is no silicon channel, gate metal or fixed charge, and the layer was put at the interface by hand. The potentials have no explicit long-range electrostatics. PET-MAD's energies favour large dipoles more than r²SCAN's do, so it probably exaggerates differences between layers. The slab's free faces can set its gap. The melt's height is fixed by an assumed volume for each oxide, which the added thickness mostly repeats.", "note": "This is one small glass. Its step scatters from glass to glass by 0.6 to 1.2 V, depending on the layer, so only the mean of many is a prediction. A state's shares are as the DFT code divides it among the atoms, and another division would give other shares.", "zero_of_the_shifts": "The blank only adds HfO₂ to HfO₂, which should shift nothing, yet its vacuum step lies 0.26 ± 0.05 V from that of the stack with no layer, for an unknown cause. So the zero of these shifts is unsure by about that much, and those from the blank were mostly more negative than the measured ones.", "threshold_shift_of_all_cells_V": {"mean": -0.69, "standard_error": 0.088, "cells": 128, "mean_from_the_stack_with_no_layer": -0.425}, "r2SCAN": {"vacuum_step_hafnia_less_silica_eV": -1.935, "slab_gap_eV": 3.12, "highest_filled_state_shares": {"O": 0.95, "Si": 0.0, "Hf": 0.01, "P": 0.03, "Ca": 0.01}, "lowest_empty_state_shares": {"O": 0.42, "Si": 0.0, "Hf": 0.58, "P": 0.0, "Ca": 0.0}, "threshold_shift_V": -0.009, "largest_force_left_eV_per_angstrom": 0.189, "dopants": {"Ca": {"effective_coordination_number": 5.44, "oxygen_bond_angstrom": 2.382, "share_of_its_oxygens_on_Si": 0.54, "share_of_its_oxygens_on_Hf": 0.46}, "P": {"effective_coordination_number": 3.91, "oxygen_bond_angstrom": 1.537, "share_of_its_oxygens_on_Si": 0.0, "share_of_its_oxygens_on_Hf": 0.62}}, "Si_O_Si_bridges": 44, "oxygens_on_one_Si": 8, "O_O_bonds": 0}, "structure_from_the_learned_potentials": {"cell_angstrom": [10.5, 10.5, 29.0], "elements": "O O O O O Si Si O Si Si Si Si O O O O O O Si O O O Si O Si Si O Si Si O O O O O O Si O O O O Si O O O O Si Si Si O O O Si Si Si O O O O O O O Si O O O Si O O Si Si O O Hf Hf O Hf Hf O Hf O O O O O Hf O O O O Hf O O Hf Hf Hf Hf Hf O Hf O O Hf Hf O O O O O O O O Hf O O Hf O Hf O O O O O Hf O O Hf O O O O O Hf O O O O Hf O Hf O O O Hf O O P O O Ca Ca O Ca O Ca O O P O O Ca O O Ca", "tags": "1110001010101101001111000100110001011100111010110101001111011100011100002121211222111211111221211111222121112222222222212111111221222111211212221111111111111111111", "positions_angstrom": [[9.24, 2.121, 11.6], [1.175, 7.873, 9.551], [7.845, 8.13, 11.951], [3.056, 2.138, 5.253], [9.836, 2.84, 7.545], [6.588, 8.017, 8.502], [6.299, 8.2, 11.483], [6.633, 6.939, 7.298], [2.712, 8.221, 9.263], [5.746, 5.693, 6.81], [4.877, 2.778, 11.3], [9.728, 3.36, 5.991], [9.44, 9.394, 10.362], [0.852, 0.793, 12.485], [7.892, 8.933, 8.348], [1.275, 3.139, 11.477], [4.562, 0.267, 6.42], [6.863, 2.815, 7.485], [3.585, 8.071, 12.302], [1.68, 5.592, 10.886], [6.441, 2.551, 11.833], [6.338, 7.509, 10.011], [1.737, 2.535, 6.086], [1.404, 1.349, 7.162], [3.181, 6.99, 6.666], [0.639, 6.366, 9.896], [0.522, 5.616, 8.494], [4.098, 9.515, 7.286], [9.352, 8.001, 11.245], [10.436, 8.163, 12.38], [2.936, 9.624, 8.438], [5.341, 8.984, 8.176], [10.031, 4.957, 6.116], [9.927, 8.861, 15.203], [1.696, 6.51, 6.264], [0.339, 1.864, 11.312], [2.771, 7.306, 13.39], [3.421, 8.166, 10.701], [3.284, 7.019, 8.3], [5.412, 4.876, 8.171], [6.654, 0.597, 14.363], [0.484, 1.502, 9.718], [1.997, 4.914, 13.447], [1.871, 3.975, 6.855], [3.855, 3.981, 11.81], [6.883, 3.196, 5.891], [1.349, 1.052, 14.139], [2.111, 4.404, 11.964], [3.531, 8.483, 6.164], [2.113, 2.387, 14.411], [0.426, 2.668, 5.13], [4.669, 0.156, 12.332], [5.512, 3.273, 8.286], [0.095, 1.511, 8.118], [5.167, 7.451, 12.414], [7.677, 0.715, 10.114], [9.611, 6.648, 10.392], [10.313, 1.169, 14.827], [6.562, 4.777, 5.761], [4.088, 1.368, 11.454], [7.642, 0.645, 12.97], [8.594, 10.146, 9.201], [9.449, 0.382, 8.02], [4.343, 6.039, 6.085], [8.344, 2.953, 5.283], [7.719, 1.539, 11.566], [5.251, 2.925, 9.774], [5.154, 0.797, 13.732], [0.892, 5.282, 6.956], [4.426, 1.811, 6.044], [4.299, 2.592, 7.467], [5.72, 2.302, 5.195], [7.435, 1.789, 23.439], [0.452, 2.868, 19.642], [2.182, 0.645, 23.859], [0.554, 8.224, 19.686], [3.934, 1.795, 23.439], [6.579, 5.939, 16.661], [8.078, 0.118, 19.021], [2.179, 5.899, 23.867], [0.432, 3.048, 21.86], [9.182, 8.338, 23.808], [5.292, 6.995, 19.939], [6.664, 9.66, 15.037], [4.7, 1.728, 20.09], [5.687, 0.645, 23.862], [4.263, 5.479, 17.786], [5.298, 10.068, 20.256], [2.504, 7.068, 19.578], [7.547, 3.4, 19.606], [9.175, 1.824, 19.526], [0.429, 5.574, 22.052], [3.93, 7.049, 23.437], [0.001, 10.27, 16.377], [9.182, 9.706, 22.33], [4.037, 8.59, 19.579], [7.403, 7.299, 19.906], [5.455, 3.908, 20.161], [9.34, 5.375, 18.194], [0.822, 9.309, 18.039], [9.18, 5.897, 23.87], [0.431, 1.792, 23.44], [5.683, 9.71, 22.334], [6.588, 1.594, 19.368], [5.682, 5.901, 23.866], [2.25, 4.356, 20.242], [7.255, 8.694, 18.595], [7.971, 3.635, 17.627], [7.434, 0.324, 22.042], [5.681, 3.087, 23.814], [9.183, 3.083, 23.822], [2.181, 9.712, 22.33], [2.179, 8.34, 23.803], [0.431, 8.3, 21.85], [7.432, 7.046, 23.439], [0.431, 0.327, 22.044], [9.182, 4.456, 22.347], [7.441, 3.046, 21.861], [5.678, 8.341, 23.809], [3.654, 9.386, 17.813], [3.933, 8.301, 21.85], [7.052, 4.69, 13.899], [3.786, 5.468, 19.697], [1.985, 1.628, 20.027], [0.952, 1.464, 17.471], [7.078, 3.766, 15.809], [2.266, 9.556, 20.202], [7.437, 8.296, 21.852], [3.931, 5.573, 22.054], [3.967, 1.573, 18.381], [3.935, 0.327, 22.046], [5.682, 4.461, 22.344], [2.184, 3.086, 23.814], [8.726, 0.047, 17.225], [9.666, 6.684, 16.93], [9.337, 4.225, 20.257], [0.43, 7.048, 23.436], [9.533, 6.92, 19.66], [2.281, 0.426, 18.474], [9.181, 0.64, 23.86], [9.356, 9.54, 20.206], [7.434, 5.573, 22.053], [2.179, 4.459, 22.343], [3.934, 3.049, 21.857], [9.512, 4.992, 12.87], [5.072, 5.731, 16.498], [7.432, 5.496, 19.171], [6.947, 1.894, 15.268], [0.477, 6.846, 14.026], [0.605, 3.216, 15.864], [4.421, 6.848, 15.688], [7.977, 8.014, 16.139], [8.99, 4.335, 15.254], [9.511, 9.919, 13.356], [1.889, 10.265, 15.026], [0.394, 4.109, 18.047], [8.528, 5.228, 13.964], [3.544, 9.619, 12.819], [5.009, 4.37, 15.712], [3.922, 9.188, 15.441], [8.508, 6.688, 14.361], [5.771, 9.76, 11.51], [4.201, 5.46, 13.762]]}, "structure_after_r2SCAN": {"cell_angstrom": [10.5, 10.5, 29.0], "elements": "O O O O O Si Si O Si Si Si Si O O O O O O Si O O O Si O Si Si O Si Si O O O O O O Si O O O O Si O O O O Si Si Si O O O Si Si Si O O O O O O O Si O O O Si O O Si Si O O Hf Hf O Hf Hf O Hf O O O O O Hf O O O O Hf O O Hf Hf Hf Hf Hf O Hf O O Hf Hf O O O O O O O O Hf O O Hf O Hf O O O O O Hf O O Hf O O O O O Hf O O O O Hf O Hf O O O Hf O O P O O Ca Ca O Ca O Ca O O P O O Ca O O Ca", "tags": "1110001010101101001111000100110001011100111010110101001111011100011100002121211222111211111221211111222121112222222222212111111221222111211212221111111111111111111", "positions_angstrom": [[9.479, 1.92, 11.68], [1.239, 7.848, 9.611], [7.971, 8.04, 11.969], [3.056, 2.138, 5.253], [9.836, 2.84, 7.545], [6.588, 8.017, 8.502], [6.457, 8.141, 11.46], [6.633, 6.939, 7.298], [2.754, 8.219, 9.272], [5.746, 5.693, 6.81], [5.052, 2.75, 11.316], [9.728, 3.36, 5.991], [9.493, 9.366, 10.356], [1.236, 0.711, 12.368], [7.892, 8.933, 8.348], [1.49, 3.074, 11.406], [4.562, 0.267, 6.42], [6.863, 2.815, 7.485], [3.751, 8.007, 12.25], [1.794, 5.556, 10.886], [6.629, 2.508, 11.831], [6.415, 7.455, 9.995], [1.737, 2.535, 6.086], [1.404, 1.349, 7.162], [3.181, 6.99, 6.666], [0.709, 6.327, 9.919], [0.522, 5.616, 8.494], [4.098, 9.515, 7.286], [9.484, 7.996, 11.289], [10.594, 8.228, 12.388], [2.936, 9.624, 8.438], [5.341, 8.984, 8.176], [10.031, 4.957, 6.116], [10.271, 8.964, 15.153], [1.696, 6.51, 6.264], [0.57, 1.787, 11.274], [2.986, 7.194, 13.343], [3.55, 8.115, 10.663], [3.284, 7.019, 8.3], [5.412, 4.876, 8.171], [6.955, 0.467, 14.348], [0.578, 1.472, 9.678], [2.124, 4.79, 13.48], [1.871, 3.975, 6.855], [4.013, 3.97, 11.784], [6.883, 3.196, 5.891], [1.889, 0.973, 13.974], [2.238, 4.364, 11.95], [3.531, 8.483, 6.164], [2.777, 2.249, 14.106], [0.426, 2.668, 5.13], [4.883, 0.083, 12.342], [5.512, 3.273, 8.286], [0.095, 1.511, 8.118], [5.327, 7.394, 12.386], [7.783, 0.731, 10.099], [9.706, 6.639, 10.443], [10.91, 1.244, 14.73], [6.562, 4.777, 5.761], [4.299, 1.336, 11.54], [7.832, 0.524, 12.913], [8.638, 10.113, 9.2], [9.449, 0.382, 8.02], [4.343, 6.039, 6.085], [8.344, 2.953, 5.283], [7.902, 1.486, 11.56], [5.354, 2.866, 9.774], [5.41, 0.574, 13.796], [0.892, 5.282, 6.956], [4.426, 1.811, 6.044], [4.299, 2.592, 7.467], [5.72, 2.302, 5.195], [8.261, 1.772, 23.15], [1.234, 2.777, 19.302], [3.008, 0.629, 23.569], [1.396, 8.21, 19.414], [4.76, 1.779, 23.15], [7.177, 5.776, 16.389], [8.707, 0.119, 18.887], [3.005, 5.882, 23.577], [1.257, 3.032, 21.571], [10.008, 8.322, 23.519], [6.124, 7.0, 19.635], [7.035, 9.526, 15.017], [5.389, 1.799, 19.78], [6.512, 0.629, 23.573], [4.893, 5.403, 17.524], [6.179, 10.04, 19.953], [3.31, 7.095, 19.332], [8.351, 3.399, 19.32], [9.896, 1.795, 19.361], [1.255, 5.558, 21.763], [4.755, 7.032, 23.147], [0.554, 10.345, 16.282], [10.008, 9.69, 22.041], [4.868, 8.587, 19.31], [8.253, 7.294, 19.606], [6.233, 3.951, 19.868], [10.161, 5.325, 17.856], [1.569, 9.286, 17.764], [10.005, 5.88, 23.58], [1.257, 1.775, 23.15], [6.509, 9.694, 22.044], [7.304, 1.657, 19.143], [6.507, 5.885, 23.577], [3.074, 4.351, 19.965], [8.071, 8.618, 18.249], [8.752, 3.612, 17.336], [8.26, 0.307, 21.752], [6.507, 3.071, 23.524], [10.009, 3.067, 23.533], [3.007, 9.696, 22.041], [3.004, 8.324, 23.513], [1.257, 8.284, 21.56], [8.258, 7.03, 23.149], [1.257, 0.311, 21.755], [10.007, 4.44, 22.058], [8.267, 3.03, 21.571], [6.504, 8.325, 23.519], [4.411, 9.351, 17.554], [4.758, 8.284, 21.561], [7.506, 4.52, 13.676], [4.59, 5.47, 19.453], [2.929, 1.654, 19.774], [1.574, 1.463, 17.468], [7.685, 3.664, 15.583], [3.087, 9.582, 19.917], [8.262, 8.279, 21.563], [4.757, 5.557, 21.764], [4.766, 1.547, 18.029], [4.761, 0.31, 21.757], [6.508, 4.445, 22.055], [3.01, 3.07, 23.525], [9.327, 0.278, 17.115], [10.477, 6.395, 16.354], [10.173, 4.213, 19.944], [1.256, 7.032, 23.147], [10.405, 6.923, 19.196], [3.073, 0.421, 18.207], [10.006, 0.624, 23.571], [10.102, 9.488, 19.941], [8.26, 5.556, 21.763], [3.005, 4.443, 22.054], [4.76, 3.032, 21.568], [9.775, 4.691, 12.355], [5.665, 5.618, 16.215], [8.269, 5.505, 18.867], [7.333, 1.775, 15.197], [0.787, 7.024, 14.174], [1.282, 3.424, 15.365], [5.029, 6.768, 15.447], [8.45, 7.831, 15.854], [9.544, 4.085, 14.813], [9.874, 10.095, 13.296], [2.364, 10.21, 14.936], [1.196, 4.065, 17.739], [9.001, 4.999, 13.575], [3.733, 9.549, 12.768], [5.538, 4.277, 15.442], [4.507, 9.105, 15.279], [9.043, 6.454, 14.034], [5.948, 9.703, 11.471], [4.434, 5.376, 13.645]]}, "run_times": ["melt and quench of 2 cells with the learned potential PET-MAD, 64 runs (163 atoms): 2,156 to 5,299 s each on 4 vCPUs (AMD EPYC, Intel Xeon).", "r²SCAN relaxation, 128 runs (163 atoms): 114 to 1,486 s each on 16 vCPUs (AMD EPYC, Intel Xeon).", "HSE06 single point, 4 runs (163 atoms): 415 to 686 s each on 16 vCPUs (AMD EPYC, Intel Xeon)."]}